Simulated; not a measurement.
{"formula": "KScP2S6", "space_group": "Fdd2", "property": "refractive index and optical absorption", "method": {"name": "r²SCAN+rVV10 by independent particles, moved to HSE06's gap, without excitons, local fields, phonons or spin–orbit coupling", "program": "dft", "known_error": "In our tests on 54 crystals with direct gaps over 1.2 eV, it missed the refractive index measured below the gap by 3% on average, while Abbe numbers were about a quarter too high, and absorption near the edge was often only half the measured."}, "notes": ["Local fields, which are strong in a molecule or a molecular ion, would lower the index most along its bonds, and can halve the birefringence.", "The onsets share the error of HSE06's gap. In our tests on 150 semiconductors to which it gave 1 to 4 eV, HSE06 missed the measured gap by 0.3 eV on average, and was up to about 1 eV too narrow in ionic ones.", "Coordinates of k are in the reciprocal axes of the conventional cell.", "The remaining notes are on the crystal's structure and ground state.", "The gap in r²SCAN+rVV10 is typically 20 to 30% too narrow, by our tests."], "structure": {"cell": {"a": 8.924, "b": 11.044, "c": 22.148}, "sites": [["K", "8a", 0, 0, 0], ["Sc", "8a", 0, 0, 0.3417], ["P", "16b", 0.1023, 0.439, 0.6791], ["S", "16b", 0.0097, 0.2337, 0.3601], ["S", "16b", 0.0303, 0.2668, 0.6665], ["S", "16b", 0.0482, 0.2183, 0.5104]], "relaxed_in": "r²SCAN+rVV10", "starting_structure": "a guess, made by putting other elements into another crystal's structure, and relaxing or resizing it with learned potentials"}, "values": {"refractive_index_at_long_wavelengths": 2.11, "electronic_permittivity": 4.43, "refractive_index_at_589_nm": 2.2, "refractive_index_at_589_nm_by_polarisation": {"along a": 2.13, "along b": 2.18, "along c": 2.3}, "birefringence_at_long_wavelengths": 0.144, "birefringence_at_589_nm": 0.171, "abbe_number": 15, "onset_of_direct_absorption_at_1_per_μm_eV": 3.81, "onset_above_band_gap_eV": 0.03, "onset_of_direct_absorption_at_10_per_μm_eV": 3.83, "direct_absorption_at_589_nm_per_μm": 0, "efficiency_of_an_ideal_solar_cell_0.5_μm_thick_by_direct_absorption_percent": 0.2}, "ground_state": {"method": "r²SCAN+rVV10", "program": "dft", "energy_above_hull_meV_per_atom": 0, "magnetic_order": "none"}, "notes_on_the_results": {"notes": ["Every transition is moved up by 0.80 eV, which makes the least direct gap 3.81 eV, as in HSE06. The band gap in HSE06 is 3.78 eV, and without phonons nothing is absorbed between the two.", "The transition across r²SCAN+rVV10's least direct gap, at a point near k = (0.5, 0.25, 0), is weak: its Kane energy 2|p|²/m is 0.69 eV, as a mean over polarisations (0.40 along a, 0.59 along b and 1.1 along c). The first transition at that point whose mean Kane energy is 1 eV or more lies 0.68 eV higher. But absorption is strong just above that gap, so the transition across the least direct gap doesn't describe the edge.", "Up to 11 eV, the mean ε₂, smoothed by 0.1 eV, has peaks of 4.4 at 4.4 eV, 5.4 at 5.8 eV, 4.9 at 8.1 eV and 6.4 at 9.3 eV."]}, "run_times": {"this_property": ["HSE06 single point with band energies (20 atoms, 25 k-points, bands at 6 k-points): 37 s on 32 vCPUs (Intel Xeon).", "r²SCAN+rVV10 single point with independent-particle optics (20 atoms, 32 k-points, 174 bands, k·p interpolation between the k-points): 1.8 min on 4 vCPUs (Intel Xeon).", "r²SCAN+rVV10 single point with independent-particle optics (20 atoms, 32 k-points, 1 k-point for the optics, 52 empty bands): 97 s on 4 vCPUs (Intel Xeon).", "Together these used 33 vCPU-minutes."]}}